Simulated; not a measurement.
{"formula": "SrPbSe2", "space_group": "P4/mmm", "property": "electric field gradients and quadrupole couplings", "method": {"name": "r²SCAN+rVV10", "program": "dft", "known_error": "In our tests on 74 crystals, 83 quadrupole couplings of various elements lay typically 10% from the measured ones, and within 25% four times in five, though small ones can be far off."}, "notes": ["The gradients are for atoms at rest. Vzz is the tensor's principal value of largest size. A coupling is the size of eQVzz/h, for the isotope's tabulated quadrupole moment Q (Stone, IAEA, INDC(NDS)-0833, 2021). A site's number counts its element's sites in the structure's order.", "Spin–orbit coupling is left out, which can move the gradients at and beside Pb. In our tests it moved some heavy elements' by next to nothing, and Bi's in Bi₂Se₃ by over half.", "We haven't compared a gradient at Pb with measurement, so the known error doesn't cover it.", "The remaining notes are on the crystal's structure and ground state.", "The ground state's two gaps alone don't show whether spin–orbit coupling has inverted the bands.", "Without spin–orbit coupling, the gap in r²SCAN+rVV10 of a compound of Pb, Bi or Po can be far wider than the real one, as it is in PbTe and Bi₂Te₃.", "With spin–orbit coupling a gap in r²SCAN+rVV10 is usually too narrow, unless the bands are inverted, so it needn't be nearer the real one than the gap without."], "values": {"sites": {"Sr": {"Vzz_1e21_V_per_m2": 0.24, "asymmetry": 0.0, "Vzz_axis": "along c (towards a neighbouring Se)", "isotope": "87Sr", "quadrupole_coupling_size_MHz": 1.8, "highest_NQR_line_MHz": 0.3}, "Pb": {"Vzz_1e21_V_per_m2": -0.161, "asymmetry": 0.0}, "Se1": {"Vzz_1e21_V_per_m2": -15.4, "asymmetry": 0.0}, "Se2": {"Vzz_1e21_V_per_m2": 15.1, "asymmetry": 0.0}}}, "structure": {"cell": {"a": 4.379, "c": 6.189}, "sites": [["Sr", "1a", 0, 0, 0], ["Pb", "1d", 0.5, 0.5, 0.5], ["Se", "1b", 0, 0, 0.5], ["Se", "1c", 0.5, 0.5, 0]], "relaxed_in": "r²SCAN+rVV10", "starting_structure": "a calculated one from the Alexandria database"}, "ground_state": {"method": "r²SCAN+rVV10", "program": "dft", "energy_above_hull_meV_per_atom": 0, "magnetic_order": "none"}, "run_times": {"this_property": ["r²SCAN+rVV10 single point with electric field gradients (4 atoms, 288 k-points): 10 s on 4 vCPUs (Intel Xeon)."]}}